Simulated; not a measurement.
{"stack_from_the_bottom_up": "Si-terminated NiSi2(111) | 7 atomic planes of N-terminated rock-salt TaN(111) | Si-terminated NiSi2(111)", "subject": "The electrical resistance and the adhesion of a thin crystalline layer between two conductors, as at the floor of a via in a chip's wiring.", "series": ["Conductors on both sides of 7 atomic planes of N-terminated rock-salt TaN(111) (what changes is the conductor, and with it the match of the lattices)", "Liners between two crystals of Si-terminated NiSi2(111) (what changes is the liner, which is one sheet, a film of about 1 nm, or a few such films)"], "method": {"structure": "Plane-wave PAW r²SCAN in our DFT code, at 0 K, with a smooth cutoff centred on 510 eV and no spin–orbit coupling. The slab has 112 atoms and 36 Å², with vacuum beyond it and a dipole correction. Its crystals share one plane lattice, at which each bulk was relaxed along the normal. Each lead's outer planes keep that bulk's spacing, and the upper ones move as one block. The rest was relaxed with 24 k-points in the plane and 0.2 eV of Gaussian smearing, without spin.", "search": "The search had three stages. In the first, the learned potentials PET-MAD-XS and PET-MAD tried 495 relaxations and short anneals. Those varied each crystal's translation and twin, and the number of each lead's atoms at its face (by whole formula units), which come from or go to its bulk. They kept only unmixed forms whose crystals stayed near their sites beneath their outermost atoms, of which r²SCAN relaxed 6. But this face of TaN can rebuild, so in the second stage it relaxed 10 starts that were made by a fixed rule. Under a perfect face of the conductor, one Ta atom of the outer plane, or about a third, two thirds or all of them, were lifted 1.9 Å, through the N plane. In another start that N plane was slipped sideways. Each was done at both of the film's faces. One more Ta was lifted in the first stage's lowest form, and in the second's for as long as that gained. A face that then had several out was tried with one fewer and with none. A slip that ended low was tried with the first stage's other counts of atoms too. On the relaxations' k-points the second stage's lowest ended 0.12 J/m² (10% of the work that is given) over the first's. A third stage followed. It held a compound lead's face at a fixed, higher count of atoms, in 2 separate runs on the same potentials, with 225 relaxations and anneals in all. Added atoms could reach further out by their own volume, but forms whose first layers mixed were set aside. Searches like the first, with that room, went on from its lowest forms for 405 more. r²SCAN relaxed 13 new forms, among them the lowest with one more Ta lifted, and the lowest of all is given. Each of the fixed starts had one translation and twin, so a lower form may well exist, and no barrier to rebuilding was calculated. The faces' cuts, their orientation and the repeat were chosen, and no deeper mixing or reaction was tried.", "resistance": "Landauer transmission at zero bias between two semi-infinite perfect crystals, from plane-wave PAW DFT in our DFT code, in r²SCAN, PBEsol and LAK (the meta-GGA of Lebeda, Aschebrock and Kümmel), all on one structure. The junction's potential comes from a slab of 160 atoms, with about 15 Å or more of each crystal, k-points that span 38 Å or more, a Gaussian smearing of 0.1 eV and no search for lower electronic states. Each crystal's potential comes from a bulk run of its own. The plane waves fade out smoothly around 510 eV in r²SCAN, 480 eV in PBEsol and 570 eV in LAK. The conductance per area, G, is averaged over the electrons' energies at 300 K, with the atoms at rest, and is summed over 2,689 inequivalent k-points in r²SCAN, which the program refined. With G₁ and G₂ the perfect crystals' ballistic conductances, the specific resistance is 1/G − (1/G₁ + 1/G₂)/2, a formula that takes the arriving electrons' directions to be randomised. 1 fΩ m² is 10⁻¹⁵ Ω m².", "adhesion": "The work of adhesion parts two materials. A bare lead is left with a perfect, pure face, for which any atoms come from or go to its bulk, and a film stays on its other side. The stack has the same layers from both ends, so only its upper side was parted. Each half keeps the stack's plane lattice, and was shaken and relaxed by r²SCAN, with no search for reconstructions. The energies are single points with 48 k-points and 0.15 eV of smearing, extrapolated to none, each with a search for lower electronic states, which tries other magnetic orders in r²SCAN only. PBEsol and RPBE use r²SCAN's structures, scaled evenly to their own mean volume of the two leads."}, "checks_and_errors": {"resistance": "This method missed its lab check. On sharp joins of 27 pairs of elemental metals, the main method differed from the resistances measured in cold, mostly sputtered multilayers by a factor of 1.8 on average, with 16 too high, and several off by over threefold. A magnet counted by a quarter of the sum of its two spins' resistances. Without the 4 pairs that mix most in those samples the mean factor was 1.6. Where two pairs' measurements differ by over 75%, it ordered them rightly 83% of the time. Through a layer of h-BN it was many orders of magnitude under the one measurement, whose transferred sheet may not have been in clean contact. We found no usable measurement for a conducting liner, a residue or a compound's join. As a second code, SIESTA with TBtrans repeated 88 of our smaller junctions in PBEsol, on the same structures and by the same formula. Of those, 53 had a liner or residue, and 81 were drawn at random. It gave no result on 2 more. It hadn't finished 2 more. Our DFT code's whole resistance differed from SIESTA's by a median 1.9%, and by at most 17%.", "adhesion": "Works of adhesion missed our lab check, on 12 similar pairs, nearly all with Cu. Clean cells at 0 K differed from the measurements, most of which were made hot, by 99% of their size on average (10 too high).", "our_tests_of_these_stacks": "In 12 stacks, longer leads with refined k-points moved the resistance by under 4%, but by 9% through graphene. In eight, denser k-points moved the work by under 1%. Relaxing 4 Å more of each lead moved the work by up to 3%, and the resistance by up to 4% in six joins and by 5, 9 and 21% through three crystalline films. In 11 such stacks drawn at random, a search of twice the effort from another seed found a form over 0.01 J/m² lower once, by 0.08 J/m². The match matters more: Mo(001) | TiN(001) | Mo(001) had about three times the resistance and twice the adhesion with Mo[100] along TiN[110], atom for atom, as with their cube axes aligned, at 8:9 cells. ", "limits": "The film has no vacancies or grain boundaries, and its atoms are at rest, so it lacks a real film's own resistivity, and its resistance needn't rise with its thickness. A real liner is often amorphous, off its formula or oxidised. A small repeat has no widely spaced misfit dislocations, and fixes the crystals' orientation and strain. Against most of our conductors the main method rebuilds this face of TaN, which can raise the resistance severalfold or more, while PBEsol often prefers it whole. A real interface needn't reach its lowest form, so the values are only a rough guide to one."}, "layers_in_r²SCAN": {"lower NiSi2": {"crystal": "fluorite", "surface_cells": 3, "principal_strains_in_the_plane_percent": [-2.9, -2.9], "strain_along_the_normal_percent": 2.4}, "TaN": {"crystal": "rock salt", "surface_cells": 4, "principal_strains_in_the_plane_percent": [3.0, 3.0], "height_from_its_lowest_atom_to_its_highest_A": 7.25, "mean_and_largest_distance_of_an_atom_from_its_crystal's_site_A": [0.18, 0.31], "least_angle_between_its_closest_rows_of_metal_or_Si_atoms_and_those_of_the_crystal_below_deg": 30}, "upper NiSi2": {"crystal": "fluorite", "surface_cells": 3, "principal_strains_in_the_plane_percent": [-2.9, -2.9], "strain_along_the_normal_percent": 2.4, "least_angle_between_its_closest_rows_of_metal_or_Si_atoms_and_those_of_the_crystal_below_deg": 30, "orientation": "the lower lead's"}, "atoms_added_to_the_lower_and_the_upper_lead's_perfect_face": [6, 6]}, "resistance": {"by_method": {"r²SCAN": {"specific_resistance_fOhm_m2": 28.5, "conductance_per_fOhm_m2": 0.03341, "perfect_crystal's_ballistic_conductance_per_fOhm_m2": 0.681, "percent_of_channels_reflected": 95.1, "program's_estimate_of_the_k_sum's_error_in_the_conductance_percent": 1.0}, "PBEsol": {"specific_resistance_fOhm_m2": 21.4, "conductance_per_fOhm_m2": 0.04394, "perfect_crystal's_ballistic_conductance_per_fOhm_m2": 0.725, "percent_of_channels_reflected": 93.9, "program's_estimate_of_the_k_sum's_error_in_the_conductance_percent": 1.0}, "LAK": {"specific_resistance_fOhm_m2": 35.4, "conductance_per_fOhm_m2": 0.02707, "perfect_crystal's_ballistic_conductance_per_fOhm_m2": 0.64, "percent_of_channels_reflected": 95.8, "program's_estimate_of_the_k_sum's_error_in_the_conductance_percent": 1.0}}, "range_across_methods_as_percent_of_their_mean": 49.3, "what_it_adds_to_a_via_of_10_by_10_nm_in_r²SCAN_ohm": 285}, "adhesion": {"TaN | upper NiSi2": {"work_of_adhesion_J_m2": {"r²SCAN": 1.11, "PBEsol": 1.43, "RPBE": 0.62}, "work_functions_of_the_parted_faces_in_r²SCAN_eV": {"lower half": 5.13, "upper half": 4.45}}}, "other_low_forms": [{"r²SCAN_energy_over_the_given_form_J_m2": 0.002, "r²SCAN_specific_resistance_fOhm_m2": 57.8, "notes": ["At the TaN's face with the lower NiSi2, 1 of the outer plane's 4 Ta atoms in a repeat lies 1.6 Å out from its site, beyond the outer N plane's mean height."]}], "with_copper_for_comparison": {"Cu(111) | 7 atomic planes of N-terminated rock-salt TaN(111) | Cu(111)": {"specific_resistance_fOhm_m2": {"r²SCAN": 22.6, "PBEsol": 15.2, "LAK": 30.4}, "least_work_of_adhesion_J_m2": {"r²SCAN": 1.38, "PBEsol": 1.23, "RPBE": 0.7}, "notes": ["Its TaN's face is rebuilt, and its lowest whole form has 5.77 fΩ m² in r²SCAN.", "In r²SCAN a form that is only 0.026 J/m² higher has 0.23 times this resistance, so the value hangs on which of them forms.", "In r²SCAN its transmission changes by a factor of 1.6 within 0.1 eV of the Fermi level, so its resistance may be sensitive to the smearing and the functional."]}}, "bonds_and_charges_in_r²SCAN": {"lower NiSi2 | TaN": {"spacing_of_the_two_first_layers_A": 1.75, "their_ranges_of_heights_A": [0.21, 0.27], "pairs_of_the_two_materials": {"Si-N": {"shortest_A": 1.78, "within_2.18_A": {"per_nm2": 11.3, "mean_A": 1.8}}, "Si-Ta": {"shortest_A": 3.08}, "Ni-N": {"shortest_A": 3.42}}, "atoms_at_the_interface": {"lower NiSi2": {"Si": {"atoms": 4, "mean_bader_charge_e": 0.98}}, "TaN": {"N": {"atoms": 4, "mean_bader_charge_e": -1.91}}}}, "TaN | upper NiSi2": {"spacing_of_the_two_first_layers_A": 1.75, "their_ranges_of_heights_A": [0.27, 0.21], "pairs_of_the_two_materials": {"N-Si": {"shortest_A": 1.78, "within_2.18_A": {"per_nm2": 11.3, "mean_A": 1.8}}, "N-Ni": {"shortest_A": 3.42}, "Ta-Si": {"shortest_A": 3.08}}, "atoms_at_the_interface": {"TaN": {"N": {"atoms": 4, "mean_bader_charge_e": -1.91}}, "upper NiSi2": {"Si": {"atoms": 4, "mean_bader_charge_e": 0.98}}}}, "the leads' deeper relaxed planes": {"lower NiSi2": {"Si": {"atoms": 9, "mean_bader_charge_e": 0.61}, "Ni": {"atoms": 3, "mean_bader_charge_e": -1.16}}, "upper NiSi2": {"Si": {"atoms": 9, "mean_bader_charge_e": 0.61}, "Ni": {"atoms": 3, "mean_bader_charge_e": -1.16}}}, "net_bader_charge_e_per_nm2": {"lower NiSi2": 7.9, "TaN": -15.8, "upper NiSi2": 7.9}}, "notes": ["In r²SCAN a form that is only 0.002 J/m² higher has 2.03 times this resistance, so the value hangs on which of them forms.", "In r²SCAN its transmission changes by a factor of 1.6 within 0.1 eV of the Fermi level, so its resistance may be sensitive to the smearing and the functional.", "The given form has 6 atoms added to each lead's perfect face. That takes diffusion, so a real interface needn't reach it. ", "The first layer of a lead with added atoms, whose spacing is given, ends at the widest gap in height that begins within 1 Å of its outermost atom."], "structure": {"about": "The relaxed slab. Its first 18 atoms and its next 18 are perfect crystal, which the lower and the upper lead continue.", "cell_A": [[6.4072, 0.0, 0.0], [-3.2036, 5.5488, 0.0], [0.0, 0.0, 47.0]], "atoms_A": [["Si", 2.109, 1.818, 11.358], ["Si", 2.109, 5.518, 11.358], ["Si", -1.095, 3.668, 11.358], ["Ni", -2.162, 5.518, 10.521], ["Ni", 1.041, 3.668, 10.521], ["Ni", 4.245, 1.818, 10.521], ["Si", -0.027, 5.518, 9.683], ["Si", 3.177, 3.668, 9.683], ["Si", -0.027, 1.818, 9.683], ["Si", 1.041, 3.668, 8.176], ["Si", 4.245, 1.818, 8.176], ["Si", -2.162, 5.518, 8.176], ["Ni", -0.027, 1.818, 7.338], ["Ni", -0.027, 5.518, 7.338], ["Ni", 3.177, 3.668, 7.338], ["Si", 2.109, 1.818, 6.5], ["Si", 2.109, 5.518, 6.5], ["Si", -1.095, 3.668, 6.5], ["Si", 2.808, 0.745, 39.86], ["Si", 2.808, 4.444, 39.86], ["Si", -0.396, 2.595, 39.86], ["Ni", 0.672, 0.745, 40.698], ["Ni", 0.672, 4.444, 40.698], ["Ni", 3.876, 2.595, 40.698], ["Si", 1.74, 2.595, 41.536], ["Si", 4.944, 0.745, 41.536], ["Si", -1.463, 4.444, 41.536], ["Si", 0.672, 4.444, 43.043], ["Si", 3.876, 2.595, 43.043], ["Si", 0.672, 0.745, 43.043], ["Ni", -1.463, 4.444, 43.881], ["Ni", 1.74, 2.595, 43.881], ["Ni", 4.944, 0.745, 43.881], ["Si", 2.808, 0.745, 44.718], ["Si", 2.808, 4.444, 44.718], ["Si", -0.396, 2.595, 44.718], ["N", -0.005, 5.494, 22.255], ["N", 3.09, 5.527, 21.986], ["N", -1.568, 2.818, 22.01], ["N", 1.637, 2.638, 22.018], ["Ta", 1.658, 4.486, 23.255], ["Ta", -1.803, 4.695, 23.148], ["Ta", 0.06, 1.784, 23.24], ["Ta", 3.311, 1.873, 22.981], ["N", 4.753, 0.947, 24.379], ["N", 1.712, 0.817, 24.432], ["N", -0.083, 3.74, 24.348], ["N", 3.348, 3.432, 24.413], ["Ta", 3.132, 5.376, 25.459], ["Ta", 0.145, 5.454, 25.759], ["Ta", 1.576, 2.666, 25.461], ["Ta", -1.411, 2.743, 25.761], ["N", 0.172, 1.623, 26.841], ["N", 3.212, 1.754, 26.788], ["N", 1.804, 4.379, 26.872], ["N", -1.628, 4.688, 26.807], ["Ta", 1.613, 0.697, 28.238], ["Ta", 4.864, 0.786, 27.98], ["Ta", 3.523, 3.424, 28.072], ["Ta", 0.062, 3.634, 27.964], ["N", 1.726, 2.625, 28.965], ["N", -1.37, 2.592, 29.234], ["N", 3.288, 5.301, 29.21], ["N", 0.084, 5.481, 29.201], ["Si", 0.63, 4.492, 33.394], ["Si", 3.933, 2.588, 33.385], ["Si", 0.629, 0.678, 33.385], ["Ni", -1.471, 4.44, 34.482], ["Ni", 1.733, 2.588, 34.268], ["Ni", 4.937, 0.741, 34.482], ["Si", 2.791, 0.761, 35.151], ["Si", 2.79, 4.421, 35.15], ["Si", -0.379, 2.591, 35.149], ["Si", 1.734, 2.589, 36.604], ["Si", 4.938, 0.74, 36.701], ["Si", -1.47, 4.44, 36.7], ["Ni", -0.385, 2.591, 37.549], ["Ni", 2.796, 0.754, 37.55], ["Ni", 2.796, 4.427, 37.55], ["Si", 0.666, 4.446, 38.351], ["Si", 3.878, 2.592, 38.351], ["Si", 0.666, 0.738, 38.351], ["Si", -0.835, 2.586, 30.957], ["Si", 1.727, 2.601, 30.744], ["Ni", 4.932, 0.734, 32.111], ["Si", 3.022, 4.83, 30.944], ["Ni", -1.473, 4.435, 32.11], ["Si", 3.021, 0.348, 30.951], ["Si", 1.088, 3.625, 17.825], ["Si", -2.215, 5.529, 17.834], ["Si", 4.292, 1.89, 17.835], ["Ni", 3.188, 3.676, 16.738], ["Ni", -0.015, 5.529, 16.951], ["Ni", -0.016, 1.827, 16.737], ["Si", 2.13, 1.807, 16.069], ["Si", -1.072, 3.695, 16.069], ["Si", 2.096, 5.525, 16.07], ["Si", -0.017, 5.526, 14.615], ["Si", -0.018, 1.826, 14.518], ["Si", 3.186, 3.675, 14.519], ["Ni", 2.1, 5.523, 13.67], ["Ni", 2.123, 1.812, 13.668], ["Ni", -1.08, 3.687, 13.669], ["Si", 1.049, 3.668, 12.867], ["Si", -2.162, 5.522, 12.868], ["Si", 4.253, 1.828, 12.868], ["Si", 2.554, 5.532, 20.263], ["Si", -0.007, 5.518, 20.475], ["Ni", -0.01, 1.835, 19.108], ["Si", -1.302, 3.288, 20.275], ["Ni", 3.192, 3.682, 19.11], ["Si", 1.902, 2.221, 20.269]]}, "run_times": ["r²SCAN relaxation of a bulk crystal, in our DFT code (3 atoms): 10 s on 16 vCPUs (AMD EPYC).", "r²SCAN relaxation of a bulk crystal, in our DFT code (2 atoms): 6 s on 8 vCPUs (AMD EPYC).", "r²SCAN relaxation of the bulk crystals on their common plane lattice, in our DFT code (3 atoms): 106 s on 16 vCPUs (Intel Xeon).", "search for the stack's forms with the learned potentials PET-MAD-XS and PET-MAD, 4 runs (100 to 112 atoms): 759 to 1,449 s each on 16 vCPUs (AMD EPYC, Intel Xeon).", "r²SCAN relaxation of the stack, in our DFT code, 6 runs (100 atoms): 800 to 3,670 s each on 16 vCPUs (AMD EPYC, Intel Xeon).", "r²SCAN relaxation of the stack, in our DFT code, 22 runs (100 to 112 atoms): 29 to 101 s each on one H100.", "search at one count of a lead's atoms with the learned potentials PET-MAD-XS and PET-MAD, 2 runs (103 to 112 atoms): 509 to 1,237 s each on 16 vCPUs (AMD EPYC, Intel Xeon).", "r²SCAN single point of a strained bulk crystal, in our DFT code (3 atoms): 35 s on 16 vCPUs (Intel Xeon).", "r²SCAN single point, in our DFT code, 3 runs (100 to 112 atoms): 69 to 92 s each on one H100.", "r²SCAN relaxation of one of the parted halves, in our DFT code (70 atoms): 20 s on one H100.", "r²SCAN single point, in our DFT code, 2 runs (36 to 70 atoms): 529 to 1,571 s each on 16 vCPUs (AMD EPYC).", "PBEsol relaxation of a bulk crystal, in our DFT code (3 atoms): 7 s on 16 vCPUs (AMD EPYC).", "PBEsol single point, in our DFT code, 3 runs (36 to 100 atoms): 326 to 2,886 s each on 16 vCPUs (AMD EPYC, Intel Xeon).", "RPBE relaxation of a bulk crystal, in our DFT code (3 atoms): 9 s on 16 vCPUs (AMD EPYC).", "RPBE single point, in our DFT code, 2 runs (36 to 70 atoms): 334 to 774 s each on 16 vCPUs (Intel Xeon).", "r²SCAN relaxation of one of the parted halves, in our DFT code (36 atoms): 96 s on 16 vCPUs (Intel Xeon).", "PBEsol single point, in our DFT code (112 atoms): 38 s on one H100.", "RPBE single point, in our DFT code, 2 runs (100 to 112 atoms): 33 to 38 s each on one H100.", "PBEsol single point of a strained bulk crystal, in our DFT code (3 atoms): 13 s on 16 vCPUs (AMD EPYC).", "RPBE single point of a strained bulk crystal, in our DFT code (3 atoms): 13 s on 16 vCPUs (AMD EPYC).", "r²SCAN transmission in our DFT code, 6 runs (148 to 160 atoms): 53 to 419 s each on one H100.", "PBEsol transmission in our DFT code, 3 runs (148 to 160 atoms): 53 to 330 s each on one H100.", "LAK transmission in our DFT code, 4 runs (148 to 160 atoms): 59 to 477 s each on one H100.", "r²SCAN single point, in our DFT code, in which at least one calculation stopped for want of memory: 941 s on 16 vCPUs (AMD EPYC).", "RPBE single point, in our DFT code, in which at least one calculation stopped for want of memory: 475 s on 16 vCPUs (Intel Xeon)."]}